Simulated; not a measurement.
{"formula": "CdIn2SiAs4", "space_group": "I-42m", "property": "electronic permittivity and Born charges", "method": {"name": "HSE06 perturbation theory, with the ions held, on the structure from r²SCAN+rVV10", "program": "dft", "known_error": "In our tests of HSE06 on 19 crystals without moments, the electronic permittivity was typically 2% from the measured one, and at worst 35% too low."}, "notes": ["The structure's stability wasn't tested in HSE06."], "caution": "Some of these results are doubtful; see the notes after them.", "values": {"electronic_permittivity": null, "refractive_index": null, "principal_refractive_indices": null, "birefringence": null, "reflectance_below_the_gap": null, "electronic_polarisability_Å3_per_formula_unit": null, "electronic_permittivity_tensor": null, "born_charges_e": null}, "structure": {"cell": {"a": 5.989, "c": 11.532}, "sites": [["Cd", "2a", 0, 0, 0], ["In", "4d", 0, 0.5, 0.25], ["Si", "2b", 0, 0, 0.5], ["As", "8i", 0.2292, 0.2292, 0.3838]], "relaxed_in": "r²SCAN+rVV10", "starting_structure": "a calculated one from the Alexandria database"}, "ground_state": {"method": "r²SCAN+rVV10", "program": "dft", "energy_above_hull_meV_per_atom": 4, "magnetic_order": "none"}, "notes_on_the_results": {"notes": ["The numbers that follow are only as calculated, and are too unsure to count as results. The response to a field didn't converge with the k-points of our usual mesh, and no finer one was run.", "Electronic permittivity ε∞, with the ions held: 10.18 in the plane of a and b and 10.10 along c, with a mean of 10.16. Well below the gap and above the vibrations, the mean gives a refractive index of 3.187, and the birefringence is 0.012, with the lower index for a field along c.", "Born charges in e, as means over directions: Cd +2.16 (principal values +1.69, +2.39 and +2.39), In +2.62, Si +1.88, As −2.32 (principal values −2.71, −2.24 and −2.01).", "Where the gap without exact exchange is narrow or closed, as it is here, HSE06's electronic permittivity can be far off.", "The remaining notes are on the crystal's structure and ground state.", "At its size, the gap in r²SCAN+rVV10 is typically 20 to 40% too narrow, by our tests, and can be under half the real one."]}, "run_times": {"this_property": ["HSE06 single point (8 atoms, 36 k-points): 47 s on 16 vCPUs (Intel Xeon).", "HSE06 DFPT permittivity and Born charges with their ground state (8 atoms, 36 k-points): 30 min on 16 vCPUs (Intel Xeon).", "Together these used 8.2 vCPU-hours."]}}